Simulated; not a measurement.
{"formula": "Mg8Ga3Ge2", "space_group": "Cmmm", "property": "plasma frequency and Fermi velocity", "method": {"name": "r²SCAN", "program": "The DFT code and BoltzTraP2 26.3.1", "known_error": "In our tests on 28 metals, its plasma frequencies missed the measured ones by 13% in the median and were mostly too high, most of all in the magnets Fe and FeSn, at 1.7 and 2.6 times the measured."}, "notes": ["BoltzTraP2 interpolated the bands from 2289 irreducible k-points. The sums over the Fermi surface are at 300 K, without spin–orbit coupling. The plasma frequency is Drude's, unscreened. All electrons are taken to have one mean free path λ, which isn't calculated. Correlations that make electrons heavier are left out."], "values": {"plasma_frequency_eV": 2.82, "rms_fermi_velocity_1e5_m_per_s": 5.63, "resistivity_times_mean_free_path_1e-16_ohm_m2": 37.4, "lowest_plasma_frequency_eV": 1.45, "highest_plasma_frequency_eV": 3.45, "resistivity_times_mean_free_path_along_best_axis_1e-16_ohm_m2": 26.4, "resistivity_times_mean_free_path_along_worst_axis_1e-16_ohm_m2": 110}, "structure": {"cell": {"a": 9.098, "b": 13.277, "c": 4.503}, "sites": [["Mg", "4i", 0, 0.1214, 0], ["Mg", "4i", 0, 0.365, 0], ["Mg", "8q", 0.2466, 0.1289, 0.5], ["Ga", "2c", 0.5, 0, 0.5], ["Ga", "4g", 0.2533, 0, 0], ["Ge", "4j", 0, 0.2465, 0.5]], "relaxed_in": "r²SCAN", "starting_structure": "a calculated one from the Alexandria database"}, "ground_state": {"method": "r²SCAN", "program": "dft", "energy_above_hull_meV_per_atom": 67, "magnetic_order": "none"}, "notes_on_the_results": {"notes": ["The plasma frequency is 3.45 eV along c, 3.14 along a and 1.45 along b, with a root mean square of 2.82. On their own k-mesh, these sums have 0.20 states per eV and atom at the Fermi level.", "The resistivity times λ is 26.4 × 10⁻¹⁶ Ω m² along c, 30.2 along a and 110 along b, with a harmonic mean of 37.4."]}, "run_times": {"this_property": ["r²SCAN single point with band energies, 10 runs (13 atoms, 168 k-points): from 9 s (bands at 139 k-points) to 50 s (bands at 1,144 k-points) on 16 vCPUs, summing to 3.8 min.", "BoltzTraP2, band interpolation and Boltzmann transport, 5 runs (13 atoms, 8 bands): from 5 s (54 irreducible k-points) to 30 s (2,289 irreducible k-points) on 4 vCPUs (Intel Xeon), summing to 55 s.", "Together these used 64 vCPU-minutes."]}}